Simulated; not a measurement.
{"formula": "Sr2ScO3I", "space_group": "P4/nmm", "property": "refractive index and optical absorption", "method": {"name": "r²SCAN with spin–orbit coupling, by independent particles, with the shift that would give HSE06's gap without the coupling, and without excitons, local fields or phonons", "program": "dft", "known_error": "In our tests it missed 15 measured gaps of compounds of Tl, Pb or Bi by 0.4 eV on average, mostly too low, and eight refractive indices were 4% too high."}, "notes": ["Each transition is smeared by 0.1 eV, which limits how well an onset is placed.", "Local fields would lower the index and the absorption most for light polarised perpendicular to its layers. In our tests on four layered semiconductors, that index less the one within the layers was 0.2 to 0.6 too high, so a large birefringence may be half the real one, and a small one many times too small or of the wrong sign.", "The remaining notes are on the crystal's structure and ground state.", "The gap in r²SCAN+rVV10 is typically 20 to 30% too narrow, by our tests.", "With spin–orbit coupling a gap in r²SCAN+rVV10 is usually too narrow, so it needn't be nearer the real one than the gap without."], "values": {"refractive_index_at_long_wavelengths": 1.96, "electronic_permittivity": 3.86, "refractive_index_at_589_nm": 2.01, "refractive_index_at_589_nm_by_polarisation": {"across c": 2.0, "along c": 2.03}, "birefringence_at_long_wavelengths": 0.024, "birefringence_at_589_nm": 0.027, "abbe_number": 31, "onset_of_direct_absorption_at_1_per_μm_eV": 5.23, "onset_above_band_gap_eV": 0.57, "onset_of_direct_absorption_at_10_per_μm_eV": 5.84, "direct_absorption_at_589_nm_per_μm": 0, "efficiency_of_an_ideal_solar_cell_0.5_μm_thick_by_direct_absorption_percent": 0.0}, "structure": {"origin_choice": 2, "cell": {"a": 4.102, "c": 16.128}, "sites": [["Sr", "2c", 0.25, 0.25, 0.0837], ["Sr", "2c", 0.25, 0.25, 0.3006], ["Sc", "2c", 0.25, 0.25, 0.8141], ["O", "2c", 0.25, 0.25, 0.9358], ["O", "4f", 0.75, 0.25, 0.205], ["I", "2c", 0.25, 0.25, 0.5964]], "relaxed_in": "r²SCAN+rVV10", "starting_structure": "a guess, made by putting other elements into another crystal's structure, and relaxing or resizing it with learned potentials"}, "ground_state": {"method": "r²SCAN+rVV10", "program": "dft", "energy_above_hull_meV_per_atom": 0, "magnetic_order": "none"}, "notes_on_the_results": {"notes": ["Every transition is moved up by 0.59 eV, which without the coupling would make the least direct gap 4.98 eV, as in HSE06. The coupling narrows r²SCAN's least direct gap by 0.31 eV, to 4.08 eV, which the shift makes 4.67 eV. It narrows r²SCAN's band gap by 0.31 eV, and the same change turns the 4.98 eV in HSE06 into 4.67 eV.", "Direct absorption that is under 1 per μm, but can still matter in a thick piece, begins at the least direct gap of 4.67 eV.", "Some polarisation reaches 1 per μm at 4.99 eV, and at 5.43 eV all of them do, a spread of 0.45 eV. By axis, it is first reached at 5.43 eV across c and 4.99 eV along c. In between, the strongest absorption falls back to 1.5 per μm, at 5.34 eV.", "Up to 12 eV, the mean ε₂, smoothed by 0.1 eV, has peaks of 6.8 at 6.8 eV and 6.0 at 8.4 eV.", "Without the coupling, by the same functional and shift, absorption would reach 1 per μm at 5.32 eV, which is 0.34 eV above its band gap of 4.98 eV; the spread between polarisations would be 0.09 eV; the index at 589 nm would be 2.01; the Abbe number would be 31.4; a film's efficiency would be 0.0%.", "The onsets share the error of HSE06's gap. In our tests on crystals other than halides to which it gave 4 to 6 eV, HSE06 missed 14 measured band gaps by 0.4 eV on average, nearly always too narrow, and 28 edges of absorption by as much, either way."]}, "run_times": {"this_property": ["r²SCAN single point, 2 runs (14 atoms): 7 s (32 k-points) and 11 s (243 k-points) on 4 vCPUs (AMD EPYC).", "r²SCAN single point with band energies, 2 runs (14 atoms, 32 k-points): 5 s (bands at 6 k-points) and 12 s (bands at 43 k-points) on 4 vCPUs (AMD EPYC).", "HSE06 single point with band energies (14 atoms, 36 k-points, bands at 4 k-points): 25 s on 16 vCPUs (Intel Xeon).", "r²SCAN+SOC single point with band energies (14 atoms, 32 k-points, with a search for the band edges over many further k-points): 6 s on 16 vCPUs (AMD EPYC).", "r²SCAN+SOC single point with independent-particle optics (14 atoms, 98 k-points, 6,272-point k-mesh for the optics, 298 bands): 20 min on 16 vCPUs (Intel Xeon).", "r²SCAN single point with independent-particle optics (14 atoms, 98 k-points, 6,272-point k-mesh for the optics, 149 bands): 57 s on 16 vCPUs (AMD EPYC).", "r²SCAN single point with independent-particle optics (14 atoms, 64 k-points, 16-point k-mesh for the optics, 149 bands, k·p interpolation between the k-points): 46 s on 4 vCPUs (AMD EPYC).", "Together these used 5.7 vCPU-hours."]}}